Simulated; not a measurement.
{"series": "Sharp joins of NiAl and Ru", "what_changes": "their faces or their orientation, and with those the strains of the match", "about": "These values are gathered from the members' own records, and the series may have further members that aren't given here. A pair of members is compared in the methods that have both. The methods disagree on it if two put it in opposite orders, each by more than any stated margin, and it's otherwise too close to tell if one is within that margin. Signs are counted likewise. A percentage is null where the mean size is within the margin. Agreement between methods doesn't show that they're right.", "quantities": [{"quantity": "the specific resistance at 300 K, in fΩ m²", "methods_and_checks": ["Landauer transmission at zero bias between perfect leads, by plane-wave DFT, with every method on one structure. The value is 1/G − (1/G₁ + 1/G₂)/2, where G₁ and G₂ are the ballistic conductances of the two leads alone. This method missed its lab check. On sharp joins of 27 pairs of elemental metals, the main method differed from the resistances measured in cold, mostly sputtered multilayers by a factor of 1.8 on average, with 16 too high, and several off by over threefold. A magnet counted by a quarter of the sum of its two spins' resistances. Without the 4 pairs that mix most in those samples the mean factor was 1.6. Where two pairs' measurements differ by over 75%, it ordered them rightly 83% of the time. Through a layer of h-BN it was many orders of magnitude under the one measurement, whose transferred sheet may not have been in clean contact. We found no usable measurement for a conducting liner, a residue or a compound's join."], "members": [{"member": "Ru(0001) | NiAl(110)", "note": "13:7 cells of Ru:NiAl, with their closest rows 0° apart and strains of up to 1.1%.", "r²SCAN": 1.3, "PBEsol": 1.3, "LAK": 1.3}, {"member": "Ru(0001) | NiAl(110), in a second orientation", "note": "11:6 cells of Ru:NiAl, with their closest rows 0° apart and strains of up to 1.7%.", "r²SCAN": 1.31, "PBEsol": 1.31, "LAK": 1.3}], "agreement": {"margin": 0.02, "all methods": {"on_each_member's_sign": {"agree": 2, "disagree": 0}, "on_each_pair's_order": {"agree": 0, "disagree": 0, "too_close_to_tell": 1}}, "PBEsol against r²SCAN": {"on_each_member's_sign": {"agree": 2, "disagree": 0}, "on_each_pair's_order": {"agree": 0, "disagree": 0, "too_close_to_tell": 1}, "mean_difference": 0.0, "mean_absolute_difference_as_percent_of_the_mean_size": 0.0, "mean_absolute_difference_in_changes_between_members_as_percent_of_their_mean_size": null}, "LAK against r²SCAN": {"on_each_member's_sign": {"agree": 2, "disagree": 0}, "on_each_pair's_order": {"agree": 0, "disagree": 0, "too_close_to_tell": 1}, "mean_difference": -0.005, "mean_absolute_difference_as_percent_of_the_mean_size": 0.4, "mean_absolute_difference_in_changes_between_members_as_percent_of_their_mean_size": null}}}, {"quantity": "the work of adhesion (the least, where several interfaces were parted), in J/m²", "methods_and_checks": ["Plane-wave DFT, at 0 K, with the other methods as single points. Works of adhesion missed our lab check, on 12 similar pairs, nearly all with Cu. Clean cells at 0 K differed from the measurements, most of which were made hot, by 99% of their size on average (10 too high)."], "members": [{"member": "Ru(0001) | NiAl(110)", "note": "13:7 cells of Ru:NiAl, with their closest rows 0° apart and strains of up to 1.1%.", "r²SCAN": 4.1, "PBEsol": 4.31, "RPBE": 3.41}, {"member": "Ru(0001) | NiAl(110), in a second orientation", "note": "11:6 cells of Ru:NiAl, with their closest rows 0° apart and strains of up to 1.7%.", "r²SCAN": 4.1, "PBEsol": 4.31, "RPBE": 3.41}], "agreement": {"margin": 0.05, "all methods": {"on_each_member's_sign": {"agree": 2, "disagree": 0}, "on_each_pair's_order": {"agree": 0, "disagree": 0, "too_close_to_tell": 1}}, "PBEsol against r²SCAN": {"on_each_member's_sign": {"agree": 2, "disagree": 0}, "on_each_pair's_order": {"agree": 0, "disagree": 0, "too_close_to_tell": 1}, "mean_difference": 0.21, "mean_absolute_difference_as_percent_of_the_mean_size": 5.1, "mean_absolute_difference_in_changes_between_members_as_percent_of_their_mean_size": null}, "RPBE against r²SCAN": {"on_each_member's_sign": {"agree": 2, "disagree": 0}, "on_each_pair's_order": {"agree": 0, "disagree": 0, "too_close_to_tell": 1}, "mean_difference": -0.69, "mean_absolute_difference_as_percent_of_the_mean_size": 16.8, "mean_absolute_difference_in_changes_between_members_as_percent_of_their_mean_size": null}}}]}